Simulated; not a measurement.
{"formula": "In3Ga8Sn", "space_group": "R3m", "property": "optical response and colour of a metal", "method": {"name": "r²SCAN", "program": "dft", "known_error": "In our tests on 21 metals, its reflectance near 633 nm missed the measured one by 4 percentage points in the median, but by 19 to 28 in copper, TiN and AuAl₂, and in an earlier test by 38 in VN."}, "notes": ["The spectrum is that of independent particles, without local fields or spin–orbit coupling. The free electrons' damping isn't calculated, but taken as 0.1 eV. The transitions between bands are smeared by 0.1 eV, and their lifetimes, which would smooth peaks and dips, are left out.", "A reflectance is a flat surface's at normal incidence, and the colour is that of its mirror reflection in daylight. They and ε are means over polarisations. The film is free-standing and has that mean ε, and the sunlight is AM1.5G. The sphere is far smaller than the wavelength, and a value for a range is a mean over photon energy.", "The lowest plasmon is taken as the first energy at which ε₁ rises through zero with an ε₂ under 2, or under 5 if that zero is sharp. The strongest peak of energy loss can lie far higher. Over 8 eV ε₁ often grazes zero, so the plasmon can be many eV wide, and another zero could have counted. Its energy hasn't been tested against measurement.", "The remaining notes are on the crystal's structure and ground state.", "r²SCAN puts grey tin, the reference for Sn, about 0.1 eV per atom too far below white tin, the metal (against the real difference in Mehl et al., arXiv:2010.07168). So a metal's formation energy can be about 0.1 eV too high for each Sn atom, as our fit to measured intermetallics also finds, with a wide scatter. That changes its energy above the hull only where elemental Sn is a competing phase."], "values": {"unscreened_plasma_energy_of_free_electrons_eV": 8.71, "least_unscreened_plasma_energy_over_polarisations_eV": 7.6, "polarisation_of_plasmon_and_onset": "across c", "lowest_plasmon_eV": 12.66, "interband_onset_eV": null, "reflectance_percent": {"450 nm": 92, "550 nm": 92, "633 nm": 92, "650 nm": 92}, "permittivity_at_633_nm": {"ε1": -52, "ε2": 17}, "interband_ε2": {"0.5 eV": 262, "0.75 eV": 155, "1 eV": 86, "1.25 eV": 50, "1.5 eV": 33, "2 eV": 15, "3 eV": 4.6, "5 eV": 1.0}, "plasmonic_quality_−ε1/ε2_at_633_nm": 3.1, "colour_CIELAB": {"L*": 97, "a*": 0, "b*": 0, "C*": 0}, "sunlight_absorbed_by_an_opaque_piece_percent": 8, "daylight_through_a_10_nm_film_percent": 10, "width_of_hyperbolic_range_eV": 0.0, "absorption_of_a_small_sphere_in_water_um2_per_um3": {"400 to 700 nm": 2.5, "700 to 1350 nm": 0.64}, "mean_interband_ε2_from_800_to_2500_nm": 105}, "structure": {"cell": {"a": 5.455, "c": 29.676}, "sites": [["In", "3a", 0, 0, 0], ["In", "3a", 0, 0, 0.1237], ["In", "3a", 0, 0, 0.497], ["Ga", "3a", 0, 0, 0.3133], ["Ga", "3a", 0, 0, 0.8136], ["Ga", "9b", 0.1674, 0.8326, 0.3956], ["Ga", "9b", 0.1671, 0.8329, 0.8955], ["Sn", "3a", 0, 0, 0.6186]], "relaxed_in": "r²SCAN", "starting_structure": "a calculated one from the Alexandria database"}, "ground_state": {"method": "r²SCAN", "program": "dft", "energy_above_hull_meV_per_atom": 156, "magnetic_order": "none"}, "notes_on_the_results": {"notes": ["The free electrons' plasma energy is 8.71 eV (9.2 across c and 7.6 along c). The plasmon is given for light polarised across c, where the crystal conducts best. With the transitions between bands, the lowest plasmon lies at 12.66 eV, where that polarisation's ε₁ rises through zero and ε₂, with the free electrons' part, is 0.05.", "For light polarised across c, the ε₂ of the transitions between bands is already over 1 at 0.3 eV, the lowest energy that is looked at, so no onset is given. But it falls under 1 higher up. Counting only energies below 5 eV, it stays there longest from 4.51 eV, and that stretch lasts up to 19 eV, as far as is looked. A clear window, in which it stays under 1 just above the plasmon, is looked for only where the plasmon lies under 5 eV.", "At 633 nm, depending on the polarisation, it reflects 93% across c and 89% along c, a contrast of 5 points by the unrounded values.", "The absorption of a small sphere of it in water has no strong, clear peak between 0.5 and 5 eV, but rises to 32 μm² per μm³ by 5 eV. The sphere's plasmon needs ε₁ near −3.5 and a small ε₂.", "The remaining notes are on the crystal's structure and ground state.", "Started from a learned potential's guess instead, DFT relaxes the crystal into another form, with space group R3m and 21.78 Å³ per atom, which is 10 meV per atom lower, and which the energy above the hull doesn't count."]}, "run_times": {"this_property": ["r²SCAN single point with independent-particle optics (12 atoms, 256 k-points, 157 bands, k·p interpolation between the k-points): 2.7 min on 4 vCPUs (Intel Xeon)."]}}